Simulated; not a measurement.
{"formula": "VSe3", "space_group": "P2_1/m", "property": "Bader charges", "method": {"name": "r²SCAN+rVV10, with Bader's analysis of the density", "program": "our DFT code", "known_error": "In our tests on over 100 crystals, our DFT code's and VASP's mean charges of an element differed by 0.01 e in the median, and by about 0.3 e at most, in perchlorates, where our DFT code's match a calculation with all the electrons."}, "notes": ["Sites are numbered by element in the order of the structure's list, and are given only where an element's atoms differ by 0.05 e or more.", "A Bader charge is not an oxidation state: in a salt it's usually smaller, and in an alloy it also counts how the atoms share the space.", "Our own script averages the atoms' charges, and gives any maximum of the density on a bond between two like atoms of a non-metal or metalloid to those atoms.", "The remaining notes are on the crystal's structure and ground state.", "A non-collinear magnetic order, of which none was calculated, may be lower.", "r²SCAN+rVV10 can choose the wrong magnetic order, or give one to a crystal that really has none."], "caution": "The crystal's structure or ground state is in some doubt; see the notes after the results.", "values": {"mean_charges_e": {"V": 1.4, "Se": -0.47}, "charges_of_unlike_sites_e": {"Se1": -0.32, "Se2": -0.33, "Se3": -0.75}, "mean_basin_volumes_Å3": {"V": 10.0, "Se": 24.9}}, "structure": {"cell": {"a": 5.214, "b": 3.531, "c": 9.288, "beta": 97.74}, "sites": [["V", "2e", 0.2852, 0.25, 0.1535], ["Se", "2e", -0.1162, 0.25, 0.6722], ["Se", "2e", 0.4506, 0.25, 0.6851], ["Se", "2e", 0.7626, 0.25, 0.0445]], "relaxed_in": "r²SCAN+rVV10", "starting_structure": "a calculated one from the Alexandria database"}, "ground_state": {"method": "r²SCAN+rVV10", "program": "our DFT code", "energy_above_hull_meV_per_atom": 50, "magnetic_order": "antiferromagnetic"}, "notes_on_the_results": {"notes": ["The remaining notes are on the crystal's structure and ground state.", "The crystal's relaxation moved far from the starting structure.", "In its magnetic order, a distortion shifts atoms by up to 0.03 Å, which is averaged out in the structure that is given.", "Calculated moments can open a gap as narrow as this crystal's in one that is really a metal, as r²SCAN's do in TaSe₂, though a real gap may also be wider."]}, "run_times": {"this_property": ["Our DFT code, r²SCAN+rVV10 single point with Bader charges (32 atoms, 64 k-points, spin-polarised): 3.1 min on 16 vCPUs (AMD EPYC)."]}}